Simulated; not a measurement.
{"formula": "Ag2PdF4", "space_group": "I4/mmm", "property": "infrared spectrum", "method": {"name": "r²SCAN, from the harmonic vibrations at Γ and the Born charges", "program": "dft", "known_error": "In our tests of r²SCAN on 200 measured infrared and Raman lines of 41 crystals, half of the frequencies were within 1.6% and nine in ten within 7%, soft ones worst, but no intensity was compared with a measurement."}, "notes": ["Only a few kinds of bond are examined in naming a mode's motion, so it may also stretch others.", "The lines are at their harmonic, transverse frequencies. Stability away from Γ wasn't calculated. Intensities are areas, averaged over directions and for a mole of the formula as it's written. A relative one has the largest as 100, and is null where symmetry forbids the line. Brackets give the direction of the field that is absorbed. Only the main shares of the kinetic energy are given.", "The remaining notes are on the crystal's structure and ground state.", "r²SCAN puts Cu's and Ag's filled d levels too high, so such a compound's gap is typically 1 to 2 eV too narrow, and can close."], "caution": "The crystal's structure or ground state is in some doubt; see the notes after the results.", "values": {"infrared_active_lines": 5, "strongest_line_cm-1": 503, "its_intensity_km_per_mol": 532, "total_intensity_km_per_mol": 982, "highest_polar_longitudinal_frequency_cm-1": 543, "lines": [{"frequency_cm-1": 51, "symmetry": "Eg", "relative_intensity": null, "raman_active": true, "kinetic_energy": "Ag 92%"}, {"frequency_cm-1": 83, "symmetry": "B1g", "relative_intensity": null, "raman_active": true, "kinetic_energy": "Ag 92%"}, {"frequency_cm-1": 95, "symmetry": "Eu (⊥ c)", "relative_intensity": 19, "raman_active": false, "kinetic_energy": "Ag 43%, Pd 39%, F 18%"}, {"frequency_cm-1": 98, "symmetry": "A2u (∥ c)", "relative_intensity": 9, "raman_active": false, "kinetic_energy": "Pd 46%, Ag 44%"}, {"frequency_cm-1": 113, "symmetry": "A2g", "relative_intensity": null, "raman_active": false, "kinetic_energy": "F 100%", "motion": "turns PdF₄ groups"}, {"frequency_cm-1": 167, "symmetry": "B1u", "relative_intensity": null, "raman_active": false, "kinetic_energy": "F 100%", "motion": "bends PdF₄ groups"}, {"frequency_cm-1": 170, "symmetry": "Eg", "relative_intensity": null, "raman_active": true, "kinetic_energy": "F 92%", "motion": "turns PdF₄ groups"}, {"frequency_cm-1": 209, "symmetry": "A2u (∥ c)", "relative_intensity": 19, "raman_active": false, "kinetic_energy": "F 71%, Pd 28%", "motion": "bends PdF₄ groups"}, {"frequency_cm-1": 253, "symmetry": "B1g", "relative_intensity": null, "raman_active": true, "kinetic_energy": "F 92%", "motion": "bends PdF₄ groups"}, {"frequency_cm-1": 259, "symmetry": "Eu (⊥ c)", "relative_intensity": 38, "raman_active": false, "kinetic_energy": "F 93%", "motion": "bends PdF₄ groups"}, {"frequency_cm-1": 433, "symmetry": "B2g", "relative_intensity": null, "raman_active": true, "kinetic_energy": "F 100%", "motion": "stretches Pd–F antisymmetrically"}, {"frequency_cm-1": 484, "symmetry": "A1g", "relative_intensity": null, "raman_active": true, "kinetic_energy": "F 100%", "motion": "stretches Pd–F symmetrically"}, {"frequency_cm-1": 503, "symmetry": "Eu (⊥ c)", "relative_intensity": 100, "raman_active": false, "kinetic_energy": "F 70%, Pd 30%", "motion": "stretches Pd–F antisymmetrically"}]}, "structure": {"cell": {"a": 5.867, "c": 6.097}, "sites": [["Ag", "4d", 0, 0.5, 0.25], ["Pd", "2a", 0, 0, 0], ["F", "8h", 0.2377, 0.2377, 0]], "relaxed_in": "r²SCAN", "starting_structure": "a calculated one, made by putting other elements into a structure from the Materials Project or the Crystallography Open Database and relaxing it with the learned potential PET-OMat"}, "ground_state": {"method": "r²SCAN", "program": "dft", "energy_above_hull_meV_per_atom": 39, "magnetic_order": "none"}, "notes_on_the_results": {"notes": ["By symmetry, the optical modes are A1g + 2B1g + B2g + 2Eg, seen in Raman spectra alone; 2A2u + 3Eu, seen in infrared spectra alone; and A2g + B1u, seen in neither.", "The Born charges, as means over directions and each element's atoms, are 1.43 for Ag, 1.51 for Pd and −1.09 for F. A line's dipole needn't follow from the mean Born charges, since their principal values run from 0.15 to 2.19 for Pd and from −1.42 to −0.74 for F.", "The remaining notes are on the crystal's structure and ground state.", "The crystal's relaxation moved far from the starting structure.", "The crystal's relaxation began in space group Cmce with 14 atoms in the primitive cell, and ended within 0.03 Å of the higher symmetry of space group I4/mmm.", "The crystal lies 39 meV per atom above another structure of this formula, one built by analogy with a form of Ag₂NiF₄, in space group P2_1/c."]}, "run_times": {"this_property": ["r²SCAN DFPT Γ-point phonons, permittivity and Born charges with their ground state (7 atoms, 192 k-points, further k-points of its own for the field's response): 45 s on 4 vCPUs (Intel Xeon Platinum 8488C)."]}}